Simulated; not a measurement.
{"formula": "Y4C3", "space_group": "I-43d", "property": "elastic stiffness", "method": {"name": "r²SCAN, from the stresses under strains of about 1% with the atoms relaxed, at 0 K", "program": "dft", "known_error": "In our tests of r²SCAN on semiconductors and insulators without moments, the bulk modulus was typically 6% from the measured one (167 crystals), and the shear modulus 4%, mostly too high (57)."}, "notes": ["The constants are the independent ones, in Voigt's notation.", "The first three moduli are a polycrystal's, as Hill's means of Reuss's and Voigt's bounds, and they give the sound speeds and the Debye temperature. The hydrostatic bulk modulus is a single crystal's, in the limit of zero pressure. The minimum conductivity is Cahill's estimate of what vibrations alone would carry in the same solid fully disordered, at high temperature, and isn't the crystal's.", "An elastically stable crystal can still have unstable vibrations.", "The remaining notes are on the crystal's structure and ground state.", "In an intermetallic compound, boride, carbide or silicide of a transition metal, the gap in r²SCAN can be too wide as well as too narrow."], "values": {"bulk_modulus_GPa": 81.4, "shear_modulus_GPa": 28.2, "young_modulus_GPa": 75.9, "poisson_ratio": 0.34, "elastically_stable": true, "elastic_constants_GPa": {"C11": 113, "C12": 65.3, "C44": 31.4}, "density_g_per_cm3": 5.32, "hydrostatic_bulk_modulus_GPa": 81.4, "bulk_modulus_bounds_GPa": [81.4, 81.4], "shear_modulus_bounds_GPa": [28.0, 28.5], "universal_anisotropy_index": 0.09, "bulk_over_shear_modulus": 2.88, "young_moduli_along_x_y_z_GPa": [65.8, 65.8, 65.8], "linear_compressibilities_along_x_y_z_per_TPa": [4.1, 4.1, 4.1], "longitudinal_sound_speed_km_per_s": 4.73, "transverse_sound_speed_km_per_s": 2.3, "mean_sound_speed_km_per_s": 2.59, "debye_temperature_K": 297, "minimum_lattice_thermal_conductivity_W_per_m_K": 0.77}, "structure": {"cell": {"a": 7.879}, "sites": [["Y", "16c", 0.0447, 0.0447, 0.0447], ["C", "12a", 0.375, 0, 0.25]], "relaxed_in": "r²SCAN", "starting_structure": "a calculated one from the Alexandria database"}, "ground_state": {"method": "r²SCAN", "program": "dft", "energy_above_hull_meV_per_atom": 52, "magnetic_order": "none"}, "run_times": {"this_property": ["r²SCAN relaxation in a fixed cell for the elastic constants, 3 runs (14 atoms, 6×6×6 k-mesh): from 6 s (2 steps) to 25 s (6 steps) on 16 vCPUs (AMD EPYC), summing to 51 s.", "r²SCAN single point for the elastic constants (14 atoms, 6×6×6 k-mesh): 11 s on 4 vCPUs (AMD EPYC).", "Together these used 14 vCPU-minutes."]}}